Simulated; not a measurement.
{"material": "amorphous Si₈₉Zr₁₁ oxynitride with 20% N", "nominal_atomic_percent": {"N": 12.9, "O": 51.61, "Si": 31.58, "Zr": 3.9}, "how_its_cells_were_made": "The learned potential PET-MAD-S 1.6 cooled 6 melts of about 99 atoms (starting temperature 4100 to 4400 K) at 90 to 97 K/ps, with its pressure corrected to DFT's, to 45% of their starting temperature, and then to 300 K in a few ps. VASP, in r²SCAN+rVV10 without spin, then relaxed each glass's atoms and volume at 0 K. Springs kept the hot anions from pairing. So fast a quench leaves more disorder than a real glass has, and the composition may really crystallise or unmix.", "cell": "Number 6 of 6. One cell's values scatter about the glass's.", "atoms_in_the_cell": {"N": 12, "O": 50, "Si": 30, "Zr": 4}, "structure": {"method": "A learned potential's quench, last relaxed in r²SCAN+rVV10 by our DFT code.", "cubic_cell_side_angstrom": 10.805, "positions_angstrom": {"N": [[0.75, 0.18, 0.92], [9.81, 2.55, 4.96], [9.13, 1.79, 2.7], [7.36, 6.35, 5.68], [3.23, 8.44, 5.05], [1.01, 3.13, 7.2], [3.77, 3.12, 10.48], [9.82, 1.06, 7.27], [4.89, 6.28, 6.0], [7.24, 8.86, 1.72], [8.1, 9.71, 7.47], [5.26, 5.46, 10.1]], "O": [[4.53, 10.7, 4.39], [5.43, 10.68, 0.28], [3.08, 1.43, 1.65], [8.34, 4.99, 9.32], [6.84, 2.27, 3.93], [4.74, 8.53, 2.8], [5.11, 7.91, 0.3], [1.02, 1.67, 3.19], [0.25, 5.64, 9.08], [3.74, 0.84, 8.97], [5.12, 3.06, 1.97], [9.87, 10.32, 9.83], [6.35, 6.33, 1.86], [3.24, 9.57, 10.38], [5.3, 9.8, 8.54], [8.1, 0.47, 5.19], [9.27, 7.49, 8.51], [0.89, 0.88, 9.11], [2.43, 10.07, 2.93], [4.19, 2.56, 4.31], [1.31, 2.72, 10.6], [10.48, 4.08, 2.66], [5.83, 4.65, 3.95], [0.94, 8.55, 10.2], [7.71, 3.47, 0.99], [9.64, 5.42, 7.04], [5.13, 1.53, 6.46], [6.57, 7.54, 8.06], [7.38, 9.42, 9.96], [2.65, 4.0, 2.14], [7.35, 1.58, 7.54], [8.37, 6.9, 0.15], [5.69, 8.9, 6.15], [9.98, 5.63, 4.61], [5.61, 3.19, 8.59], [10.79, 9.46, 7.54], [7.69, 0.7, 0.84], [3.06, 7.02, 9.59], [9.88, 8.86, 1.26], [9.54, 7.84, 5.93], [3.25, 4.29, 8.34], [2.57, 8.91, 7.95], [1.05, 6.18, 2.61], [3.31, 6.31, 1.23], [6.47, 3.83, 6.27], [3.3, 5.93, 3.85], [9.24, 6.69, 2.49], [2.84, 0.64, 6.06], [9.67, 2.07, 0.0], [2.13, 6.23, 6.19]], "Si": [[10.5, 2.6, 3.33], [0.33, 1.47, 10.67], [10.56, 2.36, 6.48], [9.07, 6.29, 5.75], [6.12, 2.57, 7.21], [6.11, 5.18, 5.43], [5.52, 3.13, 3.51], [3.36, 6.74, 5.25], [9.43, 8.59, 7.35], [5.83, 7.86, 1.78], [10.8, 9.6, 0.2], [4.2, 6.63, 10.71], [6.82, 9.1, 8.5], [1.83, 0.59, 2.21], [8.25, 0.46, 6.81], [6.14, 7.39, 6.47], [9.49, 5.87, 8.65], [3.72, 9.39, 3.72], [4.09, 1.25, 5.23], [10.52, 10.8, 8.4], [8.64, 7.81, 1.43], [6.95, 10.12, 0.55], [2.4, 8.5, 9.51], [8.35, 1.74, 4.2], [10.38, 5.68, 3.04], [4.45, 10.48, 9.83], [3.61, 2.94, 1.32], [8.48, 2.06, 1.12], [4.56, 4.11, 9.42], [2.57, 5.58, 2.45]], "Zr": [[1.47, 5.09, 7.62], [3.81, 9.68, 6.64], [2.47, 2.35, 9.0], [7.21, 5.27, 0.21]]}}, "density": {"method": "The volume that VASP's r²SCAN+rVV10 gave after the learned potential's quench.", "known_error": "It was 4% from the measured density (root mean square) in 45 oxide glasses and dense films.", "g_per_cm3": 2.86}, "thermal_conductivity": {"method": "Calculated by the harmonic theory of Allen and Feldman, in r²SCAN+rVV10 without spin, by our plane-wave PAW DFT code. That relaxed the cell's atoms again at its volume, to 0.003 eV/Å, and found its force constants by perturbation theory, at 500 eV and Γ. They were interpolated to 4×4×4 wavevectors, with the long-ranged forces of the Born charges. A mode's diffusivity sums its couplings to the others by the heat flux, and we gave that sum's delta function a Gaussian's standard deviation of 1.6 meV, which is four spacings of the lower half of the modes. The modes have Bose–Einstein statistics, and the structure is frozen at every temperature. Anharmonicity, the long free paths of sound waves, any electrons' heat and a film's interfaces are left out.", "known_error": "It usually reads low, and it failed its check on films. For about 55 bulk oxide glasses at room temperature, it gave a median 0.8 of the measured value, and 0.65 to 1.1 for eight in ten. About a quarter of those were measured as diffusivities, which we multiplied by our own heat capacities. For 19 oxide and nitride films the median was 0.8 too, but that range was 0.5 to 1.6, and it predicted the changes between one laboratory's films no better than assuming none. In–Zn and In–Ga–Zn oxides read 0.45 to 0.75, and no oxide of Hf or Zr could be checked. Other temperatures are nearly unchecked, and the cold values can be much lower still, as Si₃N₄'s was at 100 K.", "at_300_k_w_per_m_k": 0.89, "along_x_y_and_z_at_300_k_w_per_m_k": [0.907, 0.91, 0.853], "by_temperature_w_per_m_k": {"100 K": 0.417, "150 K": 0.597, "200 K": 0.725, "250 K": 0.819, "300 K": 0.89, "400 K": 0.989, "500 K": 1.05, "600 K": 1.09}}, "dielectric_response": {"method": "Perturbation theory in r²SCAN+rVV10 by our DFT code, on a shifted 2×2×2 mesh, with the ions' part from the harmonic modes at Γ. One soft mode can dominate that part in a cell.", "known_error": "These weren't themselves checked against measurements. In 356 oxide cells both constants were a median 2% above those of a method in VASP, whose static constant erred by about 25% against measured oxides. That one was 1.6 to 1.8 times too high for five of nine films with much La or Zr, and only 0.4 to 0.6 of the four highest measured constants, those of Nb₂O₅, SrTa₂O₆, LaLuO₃ and a bismuth borate.", "electronic_dielectric_constant": 2.82, "static_dielectric_constant": 6.26, "mean_born_charges_e": {"N": -2.17, "O": -1.81, "Si": 3.31, "Zr": 4.25}}, "run_times": ["r²SCAN+rVV10 relaxation, perturbation theory with a field and Allen–Feldman sums in our DFT code (96 atoms): 385 s on 16 vCPUs (AMD EPYC)."]}